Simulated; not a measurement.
{"formula": "Sr2PdIn3", "space_group": "Cm", "property": "relaxed structure and formation energy", "method": {"name": "r²SCAN", "program": "dft", "known_error": "On alloys and other crystals with few anions or none in our tests, it missed measured formation enthalpies by 0.05 eV per atom and volumes by 1.5% on average. Its competing phases and elements may have used any of our builds. Put on one zero, their energies agreed within 0.13 meV per atom in nine of ten, but about one magnetic run in fifty ended in another state."}, "notes": ["A learned potential took the relaxation's first steps, and DFT finished it. No distortion of lower symmetry was looked for, except any that an order of spins or orbitals brings, so the crystal may be unstable against one.", "The hull is built from a list of measured and predicted phases of these elements, in the same method. Most of those were relaxed by a learned potential and then loosely by DFT, which in a few left the potential's cell as it was.", "In our tests the cohesive energies of 22 transition metals missed by 0.4 eV per atom on average, and a compound carries its elements' errors in proportion.", "The states at the Fermi level are averaged over about 0.1 eV.", "A label such as Sr1 counts that element's sites, in the structure's order.", "The formation energy is relative to fcc Sr (ferromagnetic in r²SCAN, unlike the real metal; the moments lower that metal by about 8 meV per Sr atom), fcc Pd (ferromagnetic in r²SCAN, unlike the real metal; the moments lower that metal by about 10 meV per Pd atom) and tetragonal In.", "Our list of phases has no other structure of this formula, so none was compared."], "values": {"formation_energy_eV_per_atom": -0.648, "energy_above_hull_meV_per_atom": 23, "cohesive_energy_eV_per_atom": 3.13, "band_gap_eV": 0.0, "states_at_fermi_level_per_eV_per_atom": 0.31, "unenhanced_sommerfeld_coefficient_mJ_per_K2_per_mol_of_atoms": 0.73, "density_g_per_cm3": 6.26, "volume_Å3_per_atom": 27.67, "magnetic_order": "none", "dimensions_of_bonding": 3, "is_polar": true, "nearest_neighbours_Å": {"Pd–In": 2.78, "Sr–In": 3.32, "Sr–Pd": 3.32}, "neighbours": {"Sr1": "9 In at 3.32 to 3.66 Å, 3 Pd (2 at 3.60 and 1 at 3.85 Å) and 4 Sr (1 at 4.07, 1 at 4.09 and 2 at 4.14 Å)", "Sr2": "3 Pd (1 at 3.32 and 2 at 3.39 Å), 9 In at 3.42 to 4.05 Å and 4 Sr (1 at 4.07, 1 at 4.09 and 2 at 4.14 Å)", "Pd": "4 In (2 at 2.78, 1 at 2.79 and 1 at 2.84 Å) and 6 Sr at 3.32 to 3.85 Å", "In1": "1 Pd at 2.84 Å, 3 In (2 at 2.96 and 1 at 3.23 Å) and 6 Sr at 3.42 to 3.69 Å", "In2": "1 Pd at 2.79 Å, 3 In (2 at 2.96 and 1 at 3.07 Å) and 5 Sr (2 at 3.32, 1 at 3.41 and 2 at 3.50 Å)", "In3": "2 Pd at 2.78 Å (121° apart), 2 In at 3.07 and 3.23 Å and 6 Sr at 3.48 to 3.60 Å"}, "lowest_mixture_of_other_formulas": [{"formula": "SrIn2", "space_group": "P6_3/mmc", "share_of_atoms": 0.5, "formation_energy_eV_per_atom": -0.621, "structure_is_from": "the Materials Project"}, {"formula": "SrPdIn", "space_group": "Pnma", "share_of_atoms": 0.5, "formation_energy_eV_per_atom": -0.72, "structure_is_from": "the Materials Project"}], "energy_above_that_mixture_meV_per_atom": 23}, "structure": {"cell": {"a": 11.373, "b": 4.837, "c": 7.915, "beta": 130.29}, "sites": [["Sr", "2a", 0, 0, 0], ["Sr", "2a", 0.1145, 0, 0.6081], ["Pd", "2a", 0.396, 0, 0.5864], ["In", "2a", 0.3869, 0, 0.2189], ["In", "2a", 0.6964, 0, 0.9913], ["In", "2a", 0.7393, 0, 0.4156]], "relaxed_in": "r²SCAN", "before_relaxation": {"source": "a calculated one from the Alexandria database", "space_group": "Cm", "cell": {"a": 11.456, "b": 4.864, "c": 7.944, "beta": 130.12}, "sites": [["Sr", "2a", 0, 0, 0], ["Sr", "2a", 0.116, 0, 0.6104], ["Pd", "2a", 0.3971, 0, 0.5905], ["In", "2a", 0.3893, 0, 0.2219], ["In", "2a", 0.6971, 0, 0.9917], ["In", "2a", 0.739, 0, 0.4159]]}}, "notes_on_the_results": {"notes": ["The relaxed crystal is itself among the listed phases, one from Alexandria.", "No moments survive from a start with parallel spins."]}, "run_times": {"relaxation_and_ground_state": ["The learned potential PET-MAD, first guess at the structure, which DFT may not use (6 atoms): 10 s on 4 vCPUs (Intel Xeon).", "r²SCAN single point, 4 runs (6 atoms): from 13 s (200 k-points, light settings) to 33 s (560 k-points) on 4 vCPUs (AMD EPYC), summing to 80 s.", "r²SCAN relaxation (6 atoms, 256 k-points, 5 steps): 15 s on 16 vCPUs (AMD EPYC).", "r²SCAN single point with band energies (6 atoms, 288 k-points, bands at 368 k-points): 21 s on 16 vCPUs (AMD EPYC).", "Together these used 16 vCPU-minutes."]}}